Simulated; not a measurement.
{"formula": "Hf4MnIr2", "space_group": "R-3m", "property": "electric field gradients and quadrupole couplings", "method": {"name": "r²SCAN", "program": "dft", "known_error": "These runs use's own PAW data, which differ from the ground state's."}, "notes": ["The gradients are for atoms at rest. Vzz is the tensor's principal value of largest size. A coupling is the size of eQVzz/h, for the isotope's tabulated quadrupole moment Q (Stone, IAEA, INDC(NDS)-0833, 2021). A site's number counts its element's sites in the structure's order.", "Spin–orbit coupling is left out, which can move the gradients at and beside Hf and Ir. In our tests it moved some heavy elements' by next to nothing, and Bi's in Bi₂Se₃ by over half."], "caution": "Some of these results are doubtful; see the notes after them.", "values": {"sites": {"Hf1": {"Vzz_1e21_V_per_m2": -15.2, "asymmetry": 0.0, "isotope": "177Hf", "quadrupole_coupling_size_MHz": 1239, "highest_NQR_line_MHz": 265}, "Hf2": {"Vzz_1e21_V_per_m2": 15.1, "asymmetry": 0.0, "isotope": "177Hf", "quadrupole_coupling_size_MHz": 1230, "highest_NQR_line_MHz": 263}, "Mn": {"Vzz_1e21_V_per_m2": -0.09, "asymmetry": 0.0, "isotope": "55Mn", "quadrupole_coupling_size_MHz": 0.703, "highest_NQR_line_MHz": 0.211}, "Ir": {"Vzz_1e21_V_per_m2": -0.67, "asymmetry": 0.0, "Vzz_axis": "along c (towards a neighbouring Hf)", "isotope": "191Ir", "quadrupole_coupling_size_MHz": 13.3, "highest_NQR_line_MHz": 6.65}}}, "structure": {"cell": {"a": 4.525, "c": 22.096}, "sites": [["Hf", "6c", 0, 0, 0.1251], ["Hf", "6c", 0, 0, 0.376], ["Mn", "3a", 0, 0, 0], ["Ir", "6c", 0, 0, 0.2505]], "relaxed_in": "r²SCAN", "starting_structure": "a calculated one from the Alexandria database"}, "ground_state": {"method": "r²SCAN", "program": "dft", "energy_above_hull_meV_per_atom": 58, "magnetic_order": "none"}, "notes_on_the_results": {"notes": ["At Ir, a coarser mesh of k-points changes the gradient by 7%.", "By Löwdin's projections in the DFT code, Ir's d orbitals hold 7.91 electrons, and dxy + dx²−y² − (dxz + dyz)/2 − dz² is +0.01, with z along the axis of Vzz. These counts move charge from anions to cations, so they compare only between sites with like neighbours, and to about 0.03 electron. A positive imbalance makes Vzz more positive, but uneven p orbitals, which aren't counted, often outweigh it.", "The gradient at Ir is less sure than the known error says.", "At Hf1, Hf2 and Mn, a coarser mesh of k-points may change the gradient by up to a quarter, or by 0.04 × 10²¹ V/m² where it is small."]}, "run_times": {"this_property": ["r²SCAN single point with electric field gradients (7 atoms, 2,916 k-points): 1.7 min on 4 vCPUs (Intel Xeon).", "r²SCAN single point with electric field gradients on a coarser k-mesh as a check (7 atoms, 1,372 k-points): 94 s on 4 vCPUs (Intel Xeon).", "r²SCAN single point (7 atoms, 864 k-points): 33 s on 4 vCPUs (AMD EPYC).", "Together these used 15 vCPU-minutes."]}}